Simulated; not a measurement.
{"formula": "Sc3HfGeSi7", "space_group": "Pmm2", "property": "plasma frequency and Fermi velocity", "method": {"name": "r²SCAN", "program": "The DFT code and BoltzTraP2 26.3.1", "known_error": "In our tests on 28 metals, its plasma frequencies missed the measured ones by 13% in the median and were mostly too high, most of all in the magnets Fe and FeSn, at 1.7 and 2.6 times the measured."}, "notes": ["BoltzTraP2 interpolated the bands from 474 irreducible k-points. The sums over the Fermi surface are at 300 K, without spin–orbit coupling. The plasma frequency is Drude's, unscreened. All electrons are taken to have one mean free path λ, which isn't calculated. Correlations that make electrons heavier are left out."], "values": {"plasma_frequency_eV": 4.49, "rms_fermi_velocity_1e5_m_per_s": 6.68, "resistivity_times_mean_free_path_1e-16_ohm_m2": 17.4, "lowest_plasma_frequency_eV": 2.48, "highest_plasma_frequency_eV": 5.35, "resistivity_times_mean_free_path_along_best_axis_1e-16_ohm_m2": 12.4, "resistivity_times_mean_free_path_along_worst_axis_1e-16_ohm_m2": 45.1}, "structure": {"cell": {"a": 3.668, "b": 3.727, "c": 14.749}, "sites": [["Sc", "1a", 0, 0, 0], ["Sc", "1b", 0, 0.5, 0.4938], ["Sc", "1c", 0.5, 0, 0.7859], ["Hf", "1d", 0.5, 0.5, 0.2902], ["Ge", "1d", 0.5, 0.5, 0.943], ["Si", "1a", 0, 0, 0.3417], ["Si", "1a", 0, 0, 0.6395], ["Si", "1b", 0, 0.5, 0.1462], ["Si", "1b", 0, 0.5, 0.8364], ["Si", "1c", 0.5, 0, 0.1471], ["Si", "1c", 0.5, 0, 0.4454], ["Si", "1d", 0.5, 0.5, 0.6407]], "relaxed_in": "r²SCAN", "starting_structure": "a calculated one, made by putting other elements into a structure from the Materials Project or the Crystallography Open Database and relaxing it with the learned potential PET-OMat"}, "ground_state": {"method": "r²SCAN", "program": "dft", "energy_above_hull_meV_per_atom": 52, "magnetic_order": "none"}, "notes_on_the_results": {"notes": ["The plasma frequency is 5.35 eV along a, 5.07 along b and 2.48 along c, with a root mean square of 4.49. On their own k-mesh, these sums have 0.29 states per eV and atom at the Fermi level.", "The resistivity times λ is 12.4 × 10⁻¹⁶ Ω m² along a, 14.3 along b and 45.1 along c, with a harmonic mean of 17.4."]}, "run_times": {"this_property": ["r²SCAN single point with band energies, 5 runs (12 atoms, 224 k-points): from 12 s (bands at 196 k-points) to 28 s (bands at 474 k-points) on 16 vCPUs (AMD EPYC), summing to 98 s.", "BoltzTraP2, band interpolation and Boltzmann transport, 3 runs (12 atoms, 6 bands): from 7 s (196 irreducible k-points) to 10 s (88 irreducible k-points) on 4 vCPUs (Intel Xeon), summing to 25 s.", "Together these used 28 vCPU-minutes."]}}